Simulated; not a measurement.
{"formula": "Tl2AgPbBr6", "space_group": "P2_1/c", "property": "plasma frequency and Fermi velocity", "method": {"name": "r²SCAN+rVV10", "program": "The DFT code and BoltzTraP2 26.3.1", "known_error": "In our tests on 28 metals, its plasma frequencies missed the measured ones by 13% in the median and were mostly too high, most of all in the magnets Fe and FeSn, at 1.7 and 2.6 times the measured."}, "notes": ["BoltzTraP2 interpolated the bands from 100 irreducible k-points. The sums over the Fermi surface are at 300 K, without spin–orbit coupling. The plasma frequency is Drude's, unscreened. All electrons are taken to have one mean free path λ, which isn't calculated. Correlations that make electrons heavier are left out."], "caution": "The crystal's structure or ground state is in some doubt; see the notes after the results.", "structure": {"cell": {"a": 7.218, "b": 8.053, "c": 12.978, "beta": 123.42}, "sites": [["Tl", "4e", 0.2061, 0.0938, 0.7491], ["Ag", "2a", 0, 0, 0], ["Pb", "2d", 0.5, 0, 0.5], ["Br", "4e", 0.1227, 0.1957, 0.4537], ["Br", "4e", 0.276, 0.6831, 0.4566], ["Br", "4e", 0.3402, 0.0142, 0.2413]], "relaxed_in": "r²SCAN+rVV10", "starting_structure": "a calculated one from the Alexandria database"}, "values": {"plasma_frequency_eV": 1.75, "rms_fermi_velocity_1e5_m_per_s": 3.98, "resistivity_times_mean_free_path_1e-16_ohm_m2": 65.5, "lowest_plasma_frequency_eV": 1.34, "highest_plasma_frequency_eV": 2.02, "resistivity_times_mean_free_path_along_best_axis_1e-16_ohm_m2": 56.0, "resistivity_times_mean_free_path_along_worst_axis_1e-16_ohm_m2": 97.5}, "ground_state": {"method": "r²SCAN+rVV10", "program": "dft", "energy_above_hull_meV_per_atom": 41, "magnetic_order": "none"}, "notes_on_the_results": {"notes": ["The plasma frequency is 2.02 eV at 2° from the normal to the ab plane, 1.82 along b and 1.34 at 2° from a, with a root mean square of 1.75. On their own k-mesh, these sums have 0.23 states per eV and atom at the Fermi level.", "The resistivity times λ is 56.0 × 10⁻¹⁶ Ω m² at 3° from the normal to the ab plane, 56.6 along b and 97.5 at 3° from a, with a harmonic mean of 65.5.", "The remaining notes are on the crystal's structure and ground state.", "In our runs, under 1% of the halogen-rich crystals that began from a measured structure were metals without moments. So the real crystal may distort, split its valences or take moments, and have a gap, though HSE06 seldom opened one in such a metal's own structure."]}, "run_times": {"this_property": ["r²SCAN+rVV10 single point with band energies, 3 runs (20 atoms, 72 k-points): from 17 s (bands at 40 k-points) to 84 s (bands at 320 k-points) on 16 vCPUs (Intel Xeon), summing to 2.5 min.", "BoltzTraP2, band interpolation and Boltzmann transport, 2 runs (20 atoms, 4 bands): 3 s (40 irreducible k-points) and 3 s (100 irreducible k-points) on 4 vCPUs (AMD EPYC).", "Together these used 40 vCPU-minutes."]}}